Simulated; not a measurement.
{"formula": "Co2Ni", "space_group": "Cmcm", "property": "surface energy and work function", "of": {"face": "(1 1 0)", "termination": "CoNi, with 2 Co at 1.25 Å beneath it as cut"}, "method": {"name": "r²SCAN on a slab", "program": "dft", "known_error": "In our r²SCAN tests on four faces of Fe and Ni, work functions were 0.25 to 1.0 eV too low, and Fe's mean surface energy matched measurement; other magnets' are untested."}, "notes": ["The slab was started in the crystal's magnetic order, and no other was tried at the face.", "The surface stress is rough: in our test on one face of a metal, it went from 0.8 to 1.9 N/m with the mesh and the thickness.", "The moments are sizes, for each element's outermost atoms, however deep those lie. Each is within a sphere whose radius is about 0.4 of its atom's shortest bond, so a change in that bond at the face changes the value by that alone.", "The cut breaks 35.2 Co–Ni (2.46 to 2.48 Å), 23.4 Co–Co (2.46 to 2.48 Å) and 11.7 Ni–Ni (2.43 Å) bonds per nm², for the two new faces together.", "The slab is bare and stoichiometric. A learned potential (PET-OMat) chose its cut and starting positions, from which r²SCAN relaxed it. A reconstruction may have been missed, and no other thickness was tried.", "The remaining notes are on the crystal's structure and ground state.", "r²SCAN puts the magnetic metals Cr, Fe and Co too low in energy beside many of their compounds, so one that has been made can seem unstable, most of all where that element is among its competing phases.", "r²SCAN can give a metal moments that are too large, or that the real one lacks, and can choose the wrong order."], "structure": {"cell": {"a": 7.41, "b": 4.304, "c": 3.984}, "sites": [["Co", "8g", 0.1675, 0.1626, 0.25], ["Ni", "4c", 0, 0.6608, 0.25]], "relaxed_in": "r²SCAN", "starting_structure": "a calculated one from the Alexandria database", "slab": {"atoms": 18, "thickness_A": 11.2, "surface_cell": {"a": 3.98, "b": 4.28, "gamma": 90.0}}}, "values": {"surface_energy_J_per_m2": 2.7, "work_function_eV": 4.49, "tensile_surface_stress_averaged_over_directions_N_per_m": 1.8, "outer_atoms_move_out_from_slab_middle_A": {"Co": -0.05, "Ni": -0.09}, "moment_within_spheres_of_topmost_atoms_μB": {"Ni": 0.92, "Co": 2.13}, "their_moment_within_spheres_in_the_crystal_μB": {"Ni": 0.77, "Co": 1.94}}, "ground_state": {"method": "r²SCAN", "program": "dft", "energy_above_hull_meV_per_atom": 15, "magnetic_order": "ferromagnetic"}, "notes_on_the_results": {"notes": ["Another cut of this face gives 2.72 J/m²."]}, "run_times": {"this_property": ["The learned potential PET-OMat, first guess at the structure, which DFT may not use (6 atoms): 9 s on 4 vCPUs (AMD EPYC).", "The learned potential PET-OMat, screening and relaxations of candidate slabs, 3 runs (at most 96 atoms): from 37 s (1 face) to 2.2 min (12 faces) on 16 vCPUs (AMD EPYC), summing to 3.4 min.", "r²SCAN relaxation in a fixed cell, 5 runs (spin-polarised, cell with vacuum): from 37 s (18 atoms, 81 k-points, 4 steps) to 2.2 min (36 atoms, 50 k-points, 5 steps) on 16 vCPUs (AMD EPYC), summing to 6.3 min.", "r²SCAN single point, 10 runs (spin-polarised): from 17 s (6 atoms, 2,873 k-points) to 2.1 min (36 atoms, 98 k-points, cell with vacuum) on 16 vCPUs (AMD EPYC), summing to 10 min.", "Together these used 5.3 vCPU-hours.", "These runs were for 5 cuts of its faces together."]}}